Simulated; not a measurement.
{"formula": "NiPd2B", "space_group": "Pmma", "property": "relaxed structure and formation energy", "method": {"name": "r²SCAN", "program": "dft", "known_error": "On alloys and other crystals with few anions or none in our tests, it missed measured formation enthalpies by 0.05 eV per atom and volumes by 1.5% on average. Its competing phases and elements may have used any of our builds. Put on one zero, their energies agreed within 0.13 meV per atom in nine of ten, but about one magnetic run in fifty ended in another state."}, "notes": ["A learned potential took the relaxation's first steps, and DFT finished it. No distortion of lower symmetry was looked for, except any that an order of spins or orbitals brings, so the crystal may be unstable against one.", "The hull is built from a list of measured and predicted phases of these elements, in the same method. Most of those were relaxed by a learned potential and then loosely by DFT, which in a few left the potential's cell as it was.", "In our tests the cohesive energies of 22 transition metals missed by 0.4 eV per atom on average, and a compound carries its elements' errors in proportion.", "The states at the Fermi level are averaged over about 0.1 eV.", "A label such as Pd1 counts that element's sites, in the structure's order.", "Our list of phases has no other structure of this formula, so none was compared."], "values": {"formation_energy_eV_per_atom": -0.163, "energy_above_hull_meV_per_atom": 98, "cohesive_energy_eV_per_atom": 4.92, "band_gap_eV": 0.0, "states_at_fermi_level_per_eV_per_atom": 0.44, "unenhanced_sommerfeld_coefficient_mJ_per_K2_per_mol_of_atoms": 1.04, "density_g_per_cm3": 10.14, "volume_Å3_per_atom": 11.56, "magnetic_order": "none", "dimensions_of_bonding": 3, "is_polar": false, "nearest_neighbours_Å": {"Ni–B": 2.1, "Pd–B": 2.1}, "neighbours": {"Ni": "4 B at 2.10 Å, 2 Ni at 2.36 Å and 6 Pd (4 at 2.62 and 2 at 2.75 Å)", "Pd1": "2 B at 2.10 Å (87° apart), 2 Ni at 2.75 Å and 10 Pd at 2.83 to 2.95 Å", "Pd2": "3 B (2 at 2.52 and 1 at 2.79 Å), 4 Ni at 2.62 Å and 8 Pd (2 at 2.83, 4 at 2.85 and 2 at 2.91 Å)", "B": "5 Pd (2 at 2.10, 2 at 2.52 and 1 at 2.79 Å) and 4 Ni at 2.10 Å"}, "lowest_mixture_of_other_formulas": [{"formula": "Pd4B", "space_group": "C2/c", "share_of_atoms": 0.625, "formation_energy_eV_per_atom": -0.246, "structure_is_from": "Alexandria"}, {"formula": "Ni2B", "space_group": "I4/mcm", "share_of_atoms": 0.375, "formation_energy_eV_per_atom": -0.288, "structure_is_from": "the Materials Project"}], "energy_above_that_mixture_meV_per_atom": 98}, "structure": {"cell": {"a": 4.72, "b": 2.908, "c": 6.74}, "sites": [["Ni", "2a", 0, 0, 0], ["Pd", "2e", 0.25, 0, 0.3681], ["Pd", "2f", 0.25, 0.5, 0.7283], ["B", "2f", 0.25, 0.5, 0.1425]], "relaxed_in": "r²SCAN", "before_relaxation": {"source": "a calculated one from the Alexandria database", "space_group": "Pmma", "cell": {"a": 4.779, "b": 2.915, "c": 6.837}, "sites": [["Ni", "2a", 0, 0, 0], ["Pd", "2e", 0.25, 0, 0.3669], ["Pd", "2f", 0.25, 0.5, 0.7259], ["B", "2f", 0.25, 0.5, 0.1409]]}}, "notes_on_the_results": {"notes": ["The formation energy is relative to ferromagnetic fcc Ni, fcc Pd (ferromagnetic in r²SCAN, unlike the real metal; the moments lower that metal by about 10 meV per Pd atom) and α-rhombohedral B.", "No lower state came from starting with parallel or opposed spins."]}, "run_times": {"relaxation_and_ground_state": ["The learned potential PET-OMat, first guess at the structure, which DFT may not use (8 atoms): 9 s on 4 vCPUs (AMD EPYC).", "r²SCAN single point, 8 runs (8 atoms): from 10 s (360 k-points, light settings) to 24 s (360 k-points, spin-polarised, light settings) on 4 vCPUs (Intel Xeon), summing to 2.3 min.", "r²SCAN single point, 4 runs (16 atoms, 180 k-points, spin-polarised, light settings): 8 to 25 s each on 16 vCPUs, summing to 69 s.", "r²SCAN relaxation (8 atoms, 384 k-points, 7 steps): 11 s on 16 vCPUs (Intel Xeon).", "r²SCAN single point with band energies (8 atoms, 490 k-points, bands at 382 k-points): 8 s on 16 vCPUs (AMD EPYC).", "Together these used 33 vCPU-minutes."]}}